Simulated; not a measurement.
{"formula": "K2PdPuO6", "space_group": "I4/mmm", "property": "magnetic ground state among collinear orders", "method": {"name": "r²SCAN", "program": "dft", "known_error": "On compounds of Ce, Yb and the actinides in our tests, it told rightly whether a magnet has a net moment or is an antiferromagnet in 29 of 41, and gave moments to 30 of 43 that have no magnetic order."}, "notes": ["The moments are spins alone, and a site's is that within a sphere whose radius is about 0.4 of its atom's shortest bond.", "A label such as O1 counts that element's sites, in the structure's order.", "The values with spin–orbit coupling rest on a further run, with no atom moved and the spins started along c. All the others leave it out. A small change in an actinide's spin doesn't show that the coupling matters little.", "A partly filled 5f shell has several states in r²SCAN, and a calculation can end in one that is up to 0.1 eV per atom above the lowest, with another gap and another ranking of the magnetic orders.", "The moments on plutonium are the spins alone, without the orbital moment, which opposes the spin and is usually as large or larger. The real moments on plutonium, and their order, may be quite different, or they may vanish.", "Without a U, r²SCAN can turn an insulating oxide or halide with moments into a metal.", "r²SCAN can give a metal moments that are too large, or that the real one lacks, and can choose the wrong order."], "caution": "Some of these results are doubtful; see the notes after them.", "structure": {"cell": {"a": 5.687, "c": 9.377}, "sites": [["K", "4d", 0, 0.5, 0.25], ["Pd", "2a", 0, 0, 0], ["Pu", "2b", 0, 0, 0.5], ["O", "4e", 0, 0, 0.3037], ["O", "8h", 0.241, 0.241, 0]], "relaxed_in": "r²SCAN", "starting_structure": "a calculated one from the Alexandria database"}, "values": {"magnetic_order": "ferrimagnetic", "kind_of_order_is_decided_in_this_method": true, "net_moment_μB_per_formula_unit": 1.0, "magnetisation_T": 0.077, "site_moments_μB": {"Pd": 0.42, "Pu": [0.88, -1.37], "O1": [0.11, -0.01], "O2": [0.25, 0.08]}, "spin_polarisation_at_fermi_level_percent": -98, "whole_band_gap_of_the_insulating_spin_eV": 1.05, "with_spin_orbit": {"sizes_of_spin_moments_μB": {"Pd": 0.38, "Pu": {"from": 0.85, "to": 1.22}, "O": {"from": 0.01, "to": 0.23}}, "net_spin_moment_μB_per_formula_unit": 0.91}, "without_it_on_the_same_k_points": {"sizes_of_spin_moments_μB": {"Pd": 0.42, "Pu": {"from": 0.88, "to": 1.37}, "O": {"from": 0.01, "to": 0.26}}, "net_spin_moment_μB_per_formula_unit": 1.0}, "list_of_orders": [{"order": "the ground state's order (spins opposed in half of the Pd–Pu pairs at 4.02 Å, half at 4.68 Å, none of the Pd–Pd pairs at 5.68 Å and all of the Pu–Pu pairs at 5.68 Å)", "energy_meV_per_magnetic_atom": -1.3}, {"order": "Pd opposed to Pu (spins opposed in all of the Pd–Pu pairs at 4.02 Å, all at 4.68 Å, none of the Pd–Pd pairs at 5.68 Å and none of the Pu–Pu pairs at 5.68 Å)", "energy_meV_per_magnetic_atom": -0.2}, {"order": "parallel spins (0.8 μB on Pu)", "energy_meV_per_magnetic_atom": 0}]}, "ground_state": {"method": "r²SCAN", "program": "dft", "energy_above_hull_meV_per_atom": 92}, "notes_on_the_results": {"notes": ["By their coarse meshes of k-points, the list's energies can be several meV off.", "The polarisation is averaged over about 0.1 eV, and is negative since it favours the minority spin.", "Spins are opposed in half of the Pd–Pu pairs at 4.02 Å and in half at 4.69 Å. The pairs that O bridges at over 140° are Pd–O–Pu at 4.02 Å (180°), half opposed.", "This is the lowest state found from 14 collinear starts. The list's distances and energies, per Pd or Pu atom, are from rougher runs with fewer k-points, on the structure relaxed from parallel spins. With the two compared states relaxed and with the full k-points, this state lies 6.9 meV per Pd or Pu atom below parallel spins. The list leaves out further states, from +2.1 up.", "In its magnetic order, a distortion shifts atoms by up to 0.03 Å, which is averaged out in the structure that is given. Before that averaging, Pd has 4 O (2 at 1.92 and 2 at 1.95 Å); half of Pu has 6 O (2 at 1.83 and 4 at 2.10 Å) and half has 6 O (2 at 1.85 and 4 at 2.07 Å).", "It is a half-metal, with its gap in the majority spin. r²SCAN puts the filled 5f levels of plutonium too high and the empty ones too low, which can close a gap, and then makes its magnetic order and spin polarisation unreliable."]}}